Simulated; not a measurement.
{"formula": "MgB4", "space_group": "Pnma", "property": "point defect", "of": {"defect": "B vacancy", "site": ["B", "8d", 0.1328, 0.0581, 0.4372]}, "method": {"name": "r²SCAN supercell at one k-point, searched from several starting structures in PBEsol, corrected for its size, and set against HSE06's band edges", "program": "VASP 6.6.1, with our DFT code for the band edges and the permittivity, and pydefect 0.10.1 for the correction", "known_error": "This sort of defect wasn't checked systematically, but donors' levels deeper than 0.1 eV were 0.4 eV from measured ones on average, and anion vacancies' 0.6 eV; formation energies were 0.5 eV off for Schottky and Frenkel pairs, nearly all in halides, and a like calculation of neutral oxygen vacancies was 0.8 eV off."}, "caution": "Some of these results are doubtful; see the notes after them.", "values": {"host_band_gap_eV": 0.67, "stable_charges": [0, -1, -2], "further_charges_may_be_stable": true, "transition_levels": [{"charges": "0/-1", "above_valence_band_eV": null, "below_conduction_band_eV": null}, {"charges": "-1/-2", "above_valence_band_eV": 0.41, "below_conduction_band_eV": 0.27}], "formation_energy_with_fermi_level_at_valence_band_top_eV": {"0": null, "-1": 3.23, "-2": 3.63, "-3": 4.43}, "formation_energy_with_fermi_level_in_mid_gap_eV": 2.89, "growth_for_these_energies": {"favours_the_defect": "most", "chemical_potentials_from_elements_at_0_K_eV": {"B": -0.16}, "in_equilibrium_with": ["solid MgB₂ from the Materials Project"]}, "opposite_growth": {"chemical_potentials_from_elements_at_0_K_eV": {"B": -0.14}, "in_equilibrium_with": ["solid MgB₇ from the Materials Project"], "adds_to_formation_energy_eV": 0.03}, "unpaired_electrons": {"-1": 0, "-2": 1}, "capture_of_a_carrier": {"charge_before": -2, "captures": "hole", "zero_phonon_line_eV": 0.4, "relaxation_energy_eV": 0.37, "mean_phonon_energy_meV": 56, "huang_rhys_factor": 6.7, "classical_barrier_to_nonradiative_capture_eV": 0.0, "emission_peak_if_radiative_eV": null, "emission_width_at_300_K_eV": null}}, "structure": {"cell": {"a": 5.483, "b": 4.38, "c": 7.398}, "sites": [["Mg", "4c", 0.043, 0.25, 0.1386], ["B", "4c", 0.0521, 0.25, 0.6478], ["B", "4c", 0.2214, 0.25, 0.8477], ["B", "8d", 0.1328, 0.0581, 0.4372]], "relaxed_in": "r²SCAN", "starting_structure": "a measured one from the Crystallography Open Database"}, "ground_state": {"method": "r²SCAN", "program": "our DFT code", "energy_above_hull_meV_per_atom": 0, "magnetic_order": "none"}, "notes_on_the_results": {"notes": ["Charges from +3 to −3 were calculated, in a supercell of 120 atoms whose images lie 10.2 Å apart. There, at one k-point, VASP relaxed 19 defect structures with PBEsol, and then, with r²SCAN, the best at each charge that the defect held. A relaxation stops, often at its first step in the second functional, once it is predicted to gain under 4 meV more in the first or 8 meV in the second, and that gain is counted. One that runs out of steps may have up to 50 meV left. The size correction (after Kumagai and Oba) uses a static permittivity of 11 to 37 by axis. Of three sites it is on the one that is lowest at a charge of +1, by 0.42 and 0.52 eV in PBEsol. Its other charges were started only there, and on another site its levels may differ.", "Aligned by the mean electrostatic potential, HSE06's valence-band top lies 0.21 eV below r²SCAN's, and its conduction-band bottom 0.01 eV above r²SCAN's, whose gap is 0.45 eV with the supercell's settings. Unless it is said below, a deep level stays put while those edges move, so its depth changes by that edge's shift.", "The level (0/−1) isn't settled: at a charge of 0, its hole might trap itself in so polar a crystal, and no distortion that would trap it was calculated. It isn't known whether the defect can turn positive.", "At a charge of −1, its 5 nearest B (at first 1.68 to 1.82 Å away) move by under 0.05 Å on average. At a charge of −2, with one unpaired electron and 36% of the atoms' spin on one B, its 5 nearest B (at first 1.68 to 1.82 Å away) move by under 0.05 Å on average.", "At a charge of −2 the defect can capture a hole from the valence-band top, which frees 0.40 eV. The atoms then move, by 1.5 amu^½ Å in mass-weighted distance, and give 0.37 eV to phonons, so the emission peaks at 0.03 eV. Of that relaxation, 0.09 eV is the correction for the cell's size, mostly for the ions' polarisation beyond it. The motion and its forces are only those within the cell. By the forces that set off that motion, the phonons' mean energy is 56 meV, and so the Huang–Rhys factor is 6.7. That makes the band 0.34 eV wide at half its height in the cold, and 0.38 eV at 300 K. The two states' parabolas cross 0.00 eV up, which is the classical barrier to capture without light. Any error in HSE06's gap passes into these energies. Stiff modes rule the phonons' mean energy, so the Huang–Rhys factor is a lower bound. By these energies so much of what the capture frees goes to phonons that it would hardly give light, so its peak and width are only for information. In our tests in GaN, this method's emission peaks were 0.15 to 0.9 eV too low.", "So near the conduction-band bottom, and at so high a charge, (−1/−2) may not lie in the gap at all, given the error of the correction for the cell's size.", "These further numbers aren't settled. A state at a charge of 0 isn't counted, since a carrier might trap itself more deeply. If it is counted, then by r²SCAN's own states, at +1, 0, −1, −2 and −3, (0/−1) lies 0.31 eV inside the valence band. A carrier in a wide orbital is counted from its band edge there, and moves with it from r²SCAN to HSE06. The energy of so spread a hole depends on the cell. At its one k-point, the perfect crystal's highest filled level lies 0.82 eV below the valence-band top.", "These numbers aren't settled, and are only for information. With the Fermi level at the valence-band top, the formation energy came out at 3.22 eV or less at a charge of 0. A bound isn't a run's energy, but that of the next charge with a weakly bound carrier added.", "With the Fermi level at the valence-band top, the formation energy is 4.21 eV at a charge of +1. By these runs that charge is never stable, and in a larger cell the defect may not keep it.", "The remaining notes are on the crystal's structure and ground state.", "In r²SCAN, a gap as narrow as this crystal's is often half the real one, or less."]}, "run_times": {"this_property": ["Our DFT code, r²SCAN single point (20 atoms, 48 k-points): 4 s on 4 vCPUs (AMD EPYC).", "Our DFT code, HSE06 single point with band energies (20 atoms, 108 k-points, bands at 3 k-points): 43 s on 16 vCPUs (AMD EPYC).", "Our DFT code, r²SCAN single point with band energies (20 atoms, 96 k-points, bands at 4 k-points): 9 s on 4 vCPUs (Intel Xeon).", "Our DFT code, r²SCAN DFPT Γ-point phonons, permittivity and Born charges with their ground state (20 atoms, 120 k-points, 1,568-point k-mesh for the field's response in a reduced basis): 3.5 min on 16 vCPUs (AMD EPYC).", "pydefect, finite-size charge corrections, 22 runs: 1 to 3 s each on 4 vCPUs, summing to 44 s.", "Its runs, timed or not, include those on the perfect crystal, and any on an element, but not those behind its hull of competing phases."]}}